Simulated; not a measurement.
{"solid": "Cu4Al", "about": "A crystal that was tested as a rival to conductors in their atomic layer deposition. It may be unstable, or no solid at these temperatures. It was relaxed from a database's structure, with no shaking. No other forms were searched, so this needn't be the lowest or the usual one.", "method": "Plane-wave PAW DFT, with no Hubbard U or spin–orbit coupling. rev-vdW-DF2 made the structures, and the other functionals are single points on those. Each energy had a search for lower electronic states, and is extrapolated to no smearing. optB88-vdW is close kin to rev-vdW-DF2, so their agreement shows little, and RPBE has no dispersion, which leaves layered and molecular crystals strained or unbound. Every functional's thermal terms come from rev-vdW-DF2's harmonic phonons (by phonopy), at a fixed volume, with no electronic, magnetic or configurational entropy. Melting, sublimation and other changes of phase are ignored.", "lab_check": "Against 26 measured enthalpies of formation of silicides and aluminides, the mean absolute error was 0.032 eV an atom (5.9% of the mean size) in rev-vdW-DF2, 0.046 (8.6%) in r²SCAN+rVV10, 0.049 (9.1%) in optB88-vdW and 0.026 (4.8%) in RPBE. In rev-vdW-DF2, 226 differences between them of over 0.1 eV an atom (0.29 on average) were 15% off, and 100% had the right sign. So rev-vdW-DF2 met our pass mark (0.07 eV an atom and 15%, with differences under 50% off and 85% right in sign). Other solids weren't checked.", "formation_in_eV_an_atom": {"from": "solid Cu and solid Al", "static_energy": {"rev-vdW-DF2": -0.115, "r²SCAN+rVV10": -0.121, "optB88-vdW": -0.116, "RPBE": -0.12}, "agreement_on_that": "The methods agree on the sign, and range over 0.01 eV an atom, or 5% of their mean.", "enthalpy_at_298_K": {"rev-vdW-DF2": -0.114, "r²SCAN+rVV10": -0.121, "optB88-vdW": -0.115, "RPBE": -0.12}, "free_energy_at_200_°C": {"rev-vdW-DF2": -0.119, "r²SCAN+rVV10": -0.126, "optB88-vdW": -0.121, "RPBE": -0.125}, "free_energy_at_300_°C": {"rev-vdW-DF2": -0.12, "r²SCAN+rVV10": -0.127, "optB88-vdW": -0.122, "RPBE": -0.126}, "free_energy_at_400_°C": {"rev-vdW-DF2": -0.121, "r²SCAN+rVV10": -0.128, "optB88-vdW": -0.123, "RPBE": -0.127}}, "in_rev-vdW-DF2": {"space_group": "P2_13 (198)", "volume_in_Å³_an_atom": 12.45, "shortest_distances_in_Å": {"Al–Cu": 2.372, "Cu–Cu": 2.526}, "structure": {"cell": {"a_Å": 6.292, "b_Å": 6.292, "c_Å": 6.292, "alpha": 90.0, "beta": 90.0, "gamma": 90.0}, "fractional_positions": "Al 0.4400 0.9400 0.5600; Al 0.9400 0.5600 0.4400; Al 0.5600 0.4400 0.9400; Al 0.0600 0.0600 0.0600; Cu 0.8090 0.3090 0.1910; Cu 0.3090 0.1910 0.8090; Cu 0.1910 0.8090 0.3090; Cu 0.6910 0.6910 0.6910; Cu 0.0473 0.8756 0.7013; Cu 0.2987 0.5473 0.6244; Cu 0.3756 0.7987 0.9527; Cu 0.5473 0.6244 0.2987; Cu 0.7987 0.9527 0.3756; Cu 0.8756 0.7013 0.0473; Cu 0.9527 0.3756 0.7987; Cu 0.7013 0.0473 0.8756; Cu 0.6244 0.2987 0.5473; Cu 0.4527 0.1244 0.2013; Cu 0.2013 0.4527 0.1244; Cu 0.1244 0.2013 0.4527"}, "phonons": {"atoms_in_the_supercell": 40, "highest_in_cm⁻¹_with_no_LO–TO_splitting": 356, "zero_point_energy_in_eV_an_atom": 0.033, "entropy_at_298_K_in_J/K_a_mole_of_formula_units": 164.1}}, "run_times": ["rev-vdW-DF2 relaxation of a crystal (20 atoms): 14 s on 16 vCPUs (AMD EPYC).", "rev-vdW-DF2 single point, with a search for lower electronic states (20 atoms): 20 s on 16 vCPUs (AMD EPYC).", "r²SCAN+rVV10 single point, with a search for lower electronic states (20 atoms): 32 s on 16 vCPUs (AMD EPYC).", "optB88-vdW single point, with a search for lower electronic states (20 atoms): 20 s on 16 vCPUs (AMD EPYC).", "RPBE single point, with a search for lower electronic states (20 atoms): 26 s on 16 vCPUs (AMD EPYC).", "rev-vdW-DF2 forces for phonopy's finite displacements, in the DFT code (40 atoms): 166 s on 16 vCPUs (AMD EPYC)."]}